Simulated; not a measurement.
{"series": "dissociative adsorption, as the face changes (reaction: AsH₂C(CH₃)₃(g) → AsHC(CH₃)₃* + H*; crystal: GaP; cover of the other sites: none)", "what_changes": "the face", "about": "These values are gathered from the members' own records, and the series may have further members that aren't given here. A pair of members is compared in the methods that have both. The methods disagree on it if two put it in opposite orders, each by more than any stated margin, and it's otherwise too close to tell if one is within that margin. Signs are counted likewise. A percentage is null where the mean size is within the margin. Agreement between methods doesn't show that they're right.", "quantities": [{"quantity": "the barrier from the lowest earlier minimum on the surface to the saddle, in eV", "methods_and_checks": ["Plane-wave PAW DFT on slabs in VASP 6.6.1, with no zero-point terms. A learned potential proposed the structures, r²SCAN+rVV10 converged them, and any other method is a single point on those. This sort of step missed our check against measurements. Against 3 measured activation energies of hydrides' and HCl's sticking on Si(001) and Ge(001), with zero-point terms added and the lowest of our mechanisms for each, r²SCAN+rVV10 was off by 0.33 eV on average (98% of their mean size), and too low in each. On the same structures the error was 0.26 eV (77%) in HSE06-D3(BJ), 0.21 eV (62%) in rev-vdW-DF2, 0.19 eV (57%) in RPBE. An apparent activation energy of sticking is only a rough measure of the saddle's energy from the gas. These checks, and any counts of repeated searches, are from calculations in our DFT code, another code. On our DFT code's structures for 81 cases, VASP's barriers and energies differed from that code's by a mean 0.016 eV in r²SCAN+rVV10 (1.4% of their mean size), by 0.009 eV or less in HSE06-D3(BJ) and RPBE (under 1%), and by 0.031 eV in rev-vdW-DF2 (3%). In the 38 quickest of 64 cases that were repeated whole, r²SCAN+rVV10's values differed by a median 0.013 eV (1%). But three of those searches ended with another path or site, and had values up to fourfold, or 1.5 eV, apart. RPBE has no dispersion term, so can put a state that dispersion binds, as it does a large adsorbed molecule, far too high. The methods' agreement is therefore also counted without it."], "members": [{"member": "(001)-2×4 with mixed dimers, at the two atoms of one dimer (bare Ga and bare P)", "r²SCAN+rVV10": 0.87, "HSE06-D3(BJ)": 0.94, "rev-vdW-DF2": 0.83, "RPBE": 0.76}, {"member": "(110), at two bonded surface atoms (bare Ga and bare P)", "r²SCAN+rVV10": 1.08, "HSE06-D3(BJ)": 1.17, "rev-vdW-DF2": 1.02, "RPBE": 1.0}], "agreement": {"margin": 0.03, "all methods but RPBE": {"on_each_member's_sign": {"agree": 2, "disagree": 0}, "on_each_pair's_order": {"agree": 1, "disagree": 0}}, "all methods": {"on_each_member's_sign": {"agree": 2, "disagree": 0}, "on_each_pair's_order": {"agree": 1, "disagree": 0}}, "HSE06-D3(BJ) against r²SCAN+rVV10": {"on_each_member's_sign": {"agree": 2, "disagree": 0}, "on_each_pair's_order": {"agree": 1, "disagree": 0}, "mean_difference": 0.08, "mean_absolute_difference_as_percent_of_the_mean_size": 8.2, "mean_absolute_difference_in_changes_between_members_as_percent_of_their_mean_size": 9.5}, "rev-vdW-DF2 against r²SCAN+rVV10": {"on_each_member's_sign": {"agree": 2, "disagree": 0}, "on_each_pair's_order": {"agree": 1, "disagree": 0}, "mean_difference": -0.05, "mean_absolute_difference_as_percent_of_the_mean_size": 5.1, "mean_absolute_difference_in_changes_between_members_as_percent_of_their_mean_size": 9.5}, "RPBE against r²SCAN+rVV10": {"on_each_member's_sign": {"agree": 2, "disagree": 0}, "on_each_pair's_order": {"agree": 1, "disagree": 0}, "mean_difference": -0.095, "mean_absolute_difference_as_percent_of_the_mean_size": 9.7, "mean_absolute_difference_in_changes_between_members_as_percent_of_their_mean_size": 14.3}}}, {"quantity": "the largest rise on the whole way from the reactants to the products, any desorption included, in eV", "methods_and_checks": ["Plane-wave PAW DFT on slabs in VASP 6.6.1, with no zero-point terms. A learned potential proposed the structures, r²SCAN+rVV10 converged them, and any other method is a single point on those. This sort of step missed our check against measurements. Against 3 measured activation energies of hydrides' and HCl's sticking on Si(001) and Ge(001), with zero-point terms added and the lowest of our mechanisms for each, r²SCAN+rVV10 was off by 0.33 eV on average (98% of their mean size), and too low in each. On the same structures the error was 0.26 eV (77%) in HSE06-D3(BJ), 0.21 eV (62%) in rev-vdW-DF2, 0.19 eV (57%) in RPBE. An apparent activation energy of sticking is only a rough measure of the saddle's energy from the gas. These checks, and any counts of repeated searches, are from calculations in our DFT code, another code. On our DFT code's structures for 81 cases, VASP's barriers and energies differed from that code's by a mean 0.016 eV in r²SCAN+rVV10 (1.4% of their mean size), by 0.009 eV or less in HSE06-D3(BJ) and RPBE (under 1%), and by 0.031 eV in rev-vdW-DF2 (3%). In the 38 quickest of 64 cases that were repeated whole, r²SCAN+rVV10's values differed by a median 0.013 eV (1%). But three of those searches ended with another path or site, and had values up to fourfold, or 1.5 eV, apart. RPBE has no dispersion term, so can put a state that dispersion binds, as it does a large adsorbed molecule, far too high. The methods' agreement is therefore also counted without it."], "members": [{"member": "(001)-2×4 with mixed dimers, at the two atoms of one dimer (bare Ga and bare P)", "r²SCAN+rVV10": 0.87, "HSE06-D3(BJ)": 0.94, "rev-vdW-DF2": 0.83, "RPBE": 0.76}, {"member": "(110), at two bonded surface atoms (bare Ga and bare P)", "r²SCAN+rVV10": 1.08, "HSE06-D3(BJ)": 1.17, "rev-vdW-DF2": 1.02, "RPBE": 1.0}], "agreement": {"margin": 0.03, "all methods but RPBE": {"on_each_member's_sign": {"agree": 2, "disagree": 0}, "on_each_pair's_order": {"agree": 1, "disagree": 0}}, "all methods": {"on_each_member's_sign": {"agree": 2, "disagree": 0}, "on_each_pair's_order": {"agree": 1, "disagree": 0}}, "HSE06-D3(BJ) against r²SCAN+rVV10": {"on_each_member's_sign": {"agree": 2, "disagree": 0}, "on_each_pair's_order": {"agree": 1, "disagree": 0}, "mean_difference": 0.08, "mean_absolute_difference_as_percent_of_the_mean_size": 8.2, "mean_absolute_difference_in_changes_between_members_as_percent_of_their_mean_size": 9.5}, "rev-vdW-DF2 against r²SCAN+rVV10": {"on_each_member's_sign": {"agree": 2, "disagree": 0}, "on_each_pair's_order": {"agree": 1, "disagree": 0}, "mean_difference": -0.05, "mean_absolute_difference_as_percent_of_the_mean_size": 5.1, "mean_absolute_difference_in_changes_between_members_as_percent_of_their_mean_size": 9.5}, "RPBE against r²SCAN+rVV10": {"on_each_member's_sign": {"agree": 2, "disagree": 0}, "on_each_pair's_order": {"agree": 1, "disagree": 0}, "mean_difference": -0.095, "mean_absolute_difference_as_percent_of_the_mean_size": 9.7, "mean_absolute_difference_in_changes_between_members_as_percent_of_their_mean_size": 14.3}}}, {"quantity": "the saddle's energy from the gas, in eV", "methods_and_checks": ["Plane-wave PAW DFT on slabs in VASP 6.6.1, with no zero-point terms. A learned potential proposed the structures, r²SCAN+rVV10 converged them, and any other method is a single point on those. This sort of step missed our check against measurements. Against 3 measured activation energies of hydrides' and HCl's sticking on Si(001) and Ge(001), with zero-point terms added and the lowest of our mechanisms for each, r²SCAN+rVV10 was off by 0.33 eV on average (98% of their mean size), and too low in each. On the same structures the error was 0.26 eV (77%) in HSE06-D3(BJ), 0.21 eV (62%) in rev-vdW-DF2, 0.19 eV (57%) in RPBE. An apparent activation energy of sticking is only a rough measure of the saddle's energy from the gas. These checks, and any counts of repeated searches, are from calculations in our DFT code, another code. On our DFT code's structures for 81 cases, VASP's barriers and energies differed from that code's by a mean 0.016 eV in r²SCAN+rVV10 (1.4% of their mean size), by 0.009 eV or less in HSE06-D3(BJ) and RPBE (under 1%), and by 0.031 eV in rev-vdW-DF2 (3%). In the 38 quickest of 64 cases that were repeated whole, r²SCAN+rVV10's values differed by a median 0.013 eV (1%). But three of those searches ended with another path or site, and had values up to fourfold, or 1.5 eV, apart. RPBE has no dispersion term, so can put a state that dispersion binds, as it does a large adsorbed molecule, far too high. The methods' agreement is therefore also counted without it."], "members": [{"member": "(001)-2×4 with mixed dimers, at the two atoms of one dimer (bare Ga and bare P)", "r²SCAN+rVV10": -0.04, "HSE06-D3(BJ)": -0.09, "rev-vdW-DF2": 0.08, "RPBE": 0.55}, {"member": "(110), at two bonded surface atoms (bare Ga and bare P)", "r²SCAN+rVV10": -0.01, "HSE06-D3(BJ)": -0.14, "rev-vdW-DF2": 0.1, "RPBE": 0.88}], "agreement": {"margin": 0.03, "all methods but RPBE": {"on_each_member's_sign": {"agree": 0, "disagree": 2}, "on_each_pair's_order": {"agree": 0, "disagree": 0, "too_close_to_tell": 1}}, "all methods": {"on_each_member's_sign": {"agree": 0, "disagree": 2}, "on_each_pair's_order": {"agree": 0, "disagree": 1}}, "HSE06-D3(BJ) against r²SCAN+rVV10": {"on_each_member's_sign": {"agree": 1, "disagree": 0, "too_close_to_tell": 1}, "on_each_pair's_order": {"agree": 0, "disagree": 0, "too_close_to_tell": 1}, "mean_difference": -0.09, "mean_absolute_difference_as_percent_of_the_mean_size": null, "mean_absolute_difference_in_changes_between_members_as_percent_of_their_mean_size": null}, "rev-vdW-DF2 against r²SCAN+rVV10": {"on_each_member's_sign": {"agree": 0, "disagree": 1, "too_close_to_tell": 1}, "on_each_pair's_order": {"agree": 0, "disagree": 0, "too_close_to_tell": 1}, "mean_difference": 0.115, "mean_absolute_difference_as_percent_of_the_mean_size": null, "mean_absolute_difference_in_changes_between_members_as_percent_of_their_mean_size": null}, "RPBE against r²SCAN+rVV10": {"on_each_member's_sign": {"agree": 0, "disagree": 1, "too_close_to_tell": 1}, "on_each_pair's_order": {"agree": 0, "disagree": 0, "too_close_to_tell": 1}, "mean_difference": 0.74, "mean_absolute_difference_as_percent_of_the_mean_size": null, "mean_absolute_difference_in_changes_between_members_as_percent_of_their_mean_size": null}}}, {"quantity": "the adsorption energy, in eV", "methods_and_checks": ["Plane-wave PAW DFT on slabs in VASP 6.6.1, with no zero-point terms. A learned potential proposed the structures, r²SCAN+rVV10 converged them, and any other method is a single point on those. This sort of step missed our check against measurements. Against 3 measured activation energies of hydrides' and HCl's sticking on Si(001) and Ge(001), with zero-point terms added and the lowest of our mechanisms for each, r²SCAN+rVV10 was off by 0.33 eV on average (98% of their mean size), and too low in each. On the same structures the error was 0.26 eV (77%) in HSE06-D3(BJ), 0.21 eV (62%) in rev-vdW-DF2, 0.19 eV (57%) in RPBE. An apparent activation energy of sticking is only a rough measure of the saddle's energy from the gas. These checks, and any counts of repeated searches, are from calculations in our DFT code, another code. On our DFT code's structures for 81 cases, VASP's barriers and energies differed from that code's by a mean 0.016 eV in r²SCAN+rVV10 (1.4% of their mean size), by 0.009 eV or less in HSE06-D3(BJ) and RPBE (under 1%), and by 0.031 eV in rev-vdW-DF2 (3%). In the 38 quickest of 64 cases that were repeated whole, r²SCAN+rVV10's values differed by a median 0.013 eV (1%). But three of those searches ended with another path or site, and had values up to fourfold, or 1.5 eV, apart. RPBE has no dispersion term, so can put a state that dispersion binds, as it does a large adsorbed molecule, far too high. The methods' agreement is therefore also counted without it."], "members": [{"member": "(001)-2×4 with mixed dimers, at the two atoms of one dimer (bare Ga and bare P)", "r²SCAN+rVV10": -0.91, "HSE06-D3(BJ)": -1.03, "rev-vdW-DF2": -0.76, "RPBE": -0.21}, {"member": "(110), at two bonded surface atoms (bare Ga and bare P)", "r²SCAN+rVV10": -1.08, "HSE06-D3(BJ)": -1.31, "rev-vdW-DF2": -0.92, "RPBE": -0.12}], "agreement": {"margin": 0.03, "all methods but RPBE": {"on_each_member's_sign": {"agree": 2, "disagree": 0}, "on_each_pair's_order": {"agree": 1, "disagree": 0}}, "all methods": {"on_each_member's_sign": {"agree": 2, "disagree": 0}, "on_each_pair's_order": {"agree": 0, "disagree": 1}}, "HSE06-D3(BJ) against r²SCAN+rVV10": {"on_each_member's_sign": {"agree": 2, "disagree": 0}, "on_each_pair's_order": {"agree": 1, "disagree": 0}, "mean_difference": -0.175, "mean_absolute_difference_as_percent_of_the_mean_size": 17.6, "mean_absolute_difference_in_changes_between_members_as_percent_of_their_mean_size": 64.7}, "rev-vdW-DF2 against r²SCAN+rVV10": {"on_each_member's_sign": {"agree": 2, "disagree": 0}, "on_each_pair's_order": {"agree": 1, "disagree": 0}, "mean_difference": 0.155, "mean_absolute_difference_as_percent_of_the_mean_size": 15.6, "mean_absolute_difference_in_changes_between_members_as_percent_of_their_mean_size": 5.9}, "RPBE against r²SCAN+rVV10": {"on_each_member's_sign": {"agree": 2, "disagree": 0}, "on_each_pair's_order": {"agree": 0, "disagree": 1}, "mean_difference": 0.83, "mean_absolute_difference_as_percent_of_the_mean_size": 83.4, "mean_absolute_difference_in_changes_between_members_as_percent_of_their_mean_size": 152.9}}}, {"quantity": "the reaction energy, in eV", "methods_and_checks": ["Plane-wave PAW DFT on slabs in VASP 6.6.1, with no zero-point terms. A learned potential proposed the structures, r²SCAN+rVV10 converged them, and any other method is a single point on those. This sort of step missed our check against measurements. Against 3 measured activation energies of hydrides' and HCl's sticking on Si(001) and Ge(001), with zero-point terms added and the lowest of our mechanisms for each, r²SCAN+rVV10 was off by 0.33 eV on average (98% of their mean size), and too low in each. On the same structures the error was 0.26 eV (77%) in HSE06-D3(BJ), 0.21 eV (62%) in rev-vdW-DF2, 0.19 eV (57%) in RPBE. An apparent activation energy of sticking is only a rough measure of the saddle's energy from the gas. These checks, and any counts of repeated searches, are from calculations in our DFT code, another code. On our DFT code's structures for 81 cases, VASP's barriers and energies differed from that code's by a mean 0.016 eV in r²SCAN+rVV10 (1.4% of their mean size), by 0.009 eV or less in HSE06-D3(BJ) and RPBE (under 1%), and by 0.031 eV in rev-vdW-DF2 (3%). In the 38 quickest of 64 cases that were repeated whole, r²SCAN+rVV10's values differed by a median 0.013 eV (1%). But three of those searches ended with another path or site, and had values up to fourfold, or 1.5 eV, apart. RPBE has no dispersion term, so can put a state that dispersion binds, as it does a large adsorbed molecule, far too high. The methods' agreement is therefore also counted without it."], "members": [{"member": "(001)-2×4 with mixed dimers, at the two atoms of one dimer (bare Ga and bare P)", "r²SCAN+rVV10": -1.27, "HSE06-D3(BJ)": -1.4, "rev-vdW-DF2": -1.12, "RPBE": -0.52}, {"member": "(110), at two bonded surface atoms (bare Ga and bare P)", "r²SCAN+rVV10": -1.13, "HSE06-D3(BJ)": -1.33, "rev-vdW-DF2": -1.01, "RPBE": -0.18}], "agreement": {"margin": 0.03, "all methods but RPBE": {"on_each_member's_sign": {"agree": 2, "disagree": 0}, "on_each_pair's_order": {"agree": 1, "disagree": 0}}, "all methods": {"on_each_member's_sign": {"agree": 2, "disagree": 0}, "on_each_pair's_order": {"agree": 1, "disagree": 0}}, "HSE06-D3(BJ) against r²SCAN+rVV10": {"on_each_member's_sign": {"agree": 2, "disagree": 0}, "on_each_pair's_order": {"agree": 1, "disagree": 0}, "mean_difference": -0.165, "mean_absolute_difference_as_percent_of_the_mean_size": 13.8, "mean_absolute_difference_in_changes_between_members_as_percent_of_their_mean_size": 50.0}, "rev-vdW-DF2 against r²SCAN+rVV10": {"on_each_member's_sign": {"agree": 2, "disagree": 0}, "on_each_pair's_order": {"agree": 1, "disagree": 0}, "mean_difference": 0.135, "mean_absolute_difference_as_percent_of_the_mean_size": 11.2, "mean_absolute_difference_in_changes_between_members_as_percent_of_their_mean_size": 21.4}, "RPBE against r²SCAN+rVV10": {"on_each_member's_sign": {"agree": 2, "disagree": 0}, "on_each_pair's_order": {"agree": 1, "disagree": 0}, "mean_difference": 0.85, "mean_absolute_difference_as_percent_of_the_mean_size": 70.8, "mean_absolute_difference_in_changes_between_members_as_percent_of_their_mean_size": 142.9}}}]}